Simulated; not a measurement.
{"formula": "Rb2PdI3Br", "space_group": "Amm2", "property": "effective masses", "method": {"name": "r²SCAN+rVV10 without spin–orbit coupling or phonons, as the bare bands' conductivity masses, averaged over each edge's carriers at 300 K", "program": "The DFT code and BoltzTraP2 26.3.1", "known_error": "In our tests against HSE06 with spin–orbit coupling, r²SCAN's mean masses were 8% off for the electrons of 12 semiconductors and 13% off for the holes of nine, which were mostly too light."}, "notes": ["A carrier's mass is the harmonic mean over directions.", "The distance to the next band is the least at one k-point, among the states within 0.1 eV of the edge.", "Spin–orbit coupling on its heavy atoms can change the masses markedly.", "Coordinates of k are in the reciprocal axes of the conventional cell."], "caution": "The crystal's structure or ground state is in some doubt; see the notes after the results.", "values": {"electron_mass_mₑ": 0.67, "electron_masses_by_direction_mₑ": {"along b": 0.42, "along c": 0.52, "along a": 6.0}, "electron_density_of_states_mass_mₑ": 1.0, "effective_density_of_conduction_states_at_300_K_per_cm3": 2.6e+19, "conduction_bottom_at": "zone-boundary point k = (0, 0, 1)", "distance_to_the_next_conduction_band_eV": 3.8, "hole_mass_mₑ": 1.6, "hole_masses_by_direction_mₑ": {"along c": 1.5, "along a": 1.6, "along b": 1.7}, "hole_density_of_states_mass_mₑ": 2.6, "effective_density_of_valence_states_at_300_K_per_cm3": 1e+20, "valence_top_at": "zone-boundary point k = (0.5, 0, 0)", "distance_to_the_next_valence_band_eV": 0.09}, "structure": {"cell": {"a": 4.659, "b": 10.761, "c": 11.609}, "sites": [["Rb", "4d", 0, 0.2346, 0], ["Pd", "2b", 0.5, 0, 0.2491], ["I", "2b", 0.5, 0, 0.4736], ["I", "4e", 0.5, 0.2455, 0.2493], ["Br", "2b", 0.5, 0, 0.0338]], "relaxed_in": "r²SCAN+rVV10", "starting_structure": "a calculated one from the Open Quantum Materials Database"}, "ground_state": {"method": "r²SCAN+rVV10", "program": "dft", "energy_above_hull_meV_per_atom": 32, "magnetic_order": "none"}, "notes_on_the_results": {"notes": ["The remaining notes are on the crystal's structure and ground state.", "In our tests on compounds of Rh, Ir, Pd, Pt or Au with oxygen or a halogen, so narrow a gap in r²SCAN+rVV10 was typically 45 to 65% narrower than HSE06's, which may itself be too wide."]}, "run_times": {"this_property": ["r²SCAN+rVV10 single point with band energies (7 atoms, 45 k-points, bands at 42 k-points): 28 s on 4 vCPUs (Intel Xeon).", "r²SCAN+rVV10 single point with band energies, 4 runs (7 atoms, 45 k-points): from 19 s to 51 s (both of those: bands at 320 k-points) on 16 vCPUs (Intel Xeon), summing to 2.0 min.", "BoltzTraP2, band interpolation and Boltzmann transport (7 atoms, 4 bands, 497 irreducible k-points): 3 s on 4 vCPUs (AMD EPYC).", "Together these used 34 vCPU-minutes."]}}